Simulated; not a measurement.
{"formula": "LuTiGe", "space_group": "P4/nmm", "property": "electric field gradients and quadrupole couplings", "method": {"name": "r²SCAN", "program": "dft", "known_error": "In our tests on 74 crystals, none a known magnet or with a U, 83 quadrupole couplings lay typically 10% from the measured ones, but small ones can be far off, and in four salts with nearly degenerate d orbitals Fe's Mössbauer splittings were mostly 1.6 to 3 times too large."}, "notes": ["The gradients are for atoms at rest. Vzz is the tensor's principal value of largest size. A coupling is the size of eQVzz/h, for the isotope's tabulated quadrupole moment Q (Stone, IAEA, INDC(NDS)-0833, 2021).", "Spin–orbit coupling is left out, which can move the gradients at and beside Lu. In our tests it moved some heavy elements' by next to nothing, and Bi's in Bi₂Se₃ by over half.", "The gradients are those of the magnetic state, whose order, uneven filling of the orbitals or slight distortion can give a site a gradient or an asymmetry that the structure's symmetry forbids. Where it makes a site's atoms differ, the largest is given. An NQR line leaves out the hyperfine field of that order, which would split it.", "The remaining notes are on the crystal's structure and ground state.", "r²SCAN can give a metal moments that are too large, or that the real one lacks, and can choose the wrong order."], "caution": "Some of these results are doubtful; see the notes after them.", "values": {"sites": {"Lu": {"Vzz_1e21_V_per_m2": -9.02, "asymmetry": 0.0, "isotope": "175Lu", "quadrupole_coupling_size_MHz": 762, "highest_NQR_line_MHz": 163}, "Ti": {"Vzz_1e21_V_per_m2": -0.27, "asymmetry": 0.0, "Vzz_axis": "along c", "isotope": "49Ti", "quadrupole_coupling_size_MHz": 1.64, "highest_NQR_line_MHz": 0.351}, "Ge": {"Vzz_1e21_V_per_m2": 1.11, "asymmetry": 0.0, "isotope": "73Ge", "quadrupole_coupling_size_MHz": 5.24, "highest_NQR_line_MHz": 0.873}}}, "structure": {"origin_choice": 2, "cell": {"a": 3.986, "c": 7.513}, "sites": [["Lu", "2c", 0.25, 0.25, 0.3471], ["Ti", "2a", 0.75, 0.25, 0], ["Ge", "2c", 0.25, 0.25, 0.7483]], "relaxed_in": "r²SCAN", "starting_structure": "a calculated one from the Materials Project"}, "ground_state": {"method": "r²SCAN", "program": "dft", "energy_above_hull_meV_per_atom": 0, "magnetic_order": "ferromagnetic"}, "notes_on_the_results": {"notes": ["At Ti, a coarser mesh of k-points changes the gradient by 9%.", "At Lu and Ge, a coarser mesh of k-points may change the gradient by up to a quarter, or by 0.04 × 10²¹ V/m² where it is small.", "The remaining notes are on the crystal's structure and ground state.", "Learned potentials relaxed some other structures of this formula and put them higher, and DFT didn't calculate them, so one may still be lower."]}, "run_times": {"this_property": ["r²SCAN single point with electric field gradients, 2 runs (6 atoms, spin-polarised): 33 s (1,452 k-points) and 78 s (3,388 k-points) on 16 vCPUs (AMD EPYC)."]}}